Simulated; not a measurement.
{"series": "Al0.67Sc0.33N with 1 Zn on cation sites and 1 X on cation sites, in a cell of 48 formula units, stress-free", "what_changes": "the element X", "about": "These values are gathered from the members' own records, and the series may have further members that aren't given here. A pair of members is compared in the methods that have both. The methods disagree on it if two put it in opposite orders, each by more than any stated margin, and it's otherwise too close to tell if one is within that margin. Signs are counted likewise. A percentage is null where the mean size is within the margin. Agreement between methods doesn't show that they're right.", "quantities": [{"quantity": "the rock salt phase's energy over the wurtzite phase's, in meV per formula unit", "methods_and_checks": ["DFT, from structures that the learned potential PET-MAD proposed. Each semilocal functional has its own relaxations, and any other method is a single point on those of r²SCAN+rVV10. Rock salt's cations are always quasi-random. The nearest checks against measurements follow, for r²SCAN+rVV10. The dopant's share past which rock salt is lower than wurtzite, against where it first appears in films: 33% off on 4 values (mark 25%). This missed our marks. It's 49% against 35 to 40% in AlScN, 37% against 58% in ZnMgO, and 19% against 30% in AlCrN."], "members": [{"member": "Ti", "r²SCAN+rVV10": 99.9, "r²SCAN": 145.8, "PBEsol": 28.3, "LDA": 5.1, "HSE06": 109.0}, {"member": "Hf", "r²SCAN+rVV10": 105.7, "r²SCAN": 151.7, "PBEsol": 33.5, "LDA": 11.4, "HSE06": 114.8}, {"member": "Si", "r²SCAN+rVV10": 123.5, "r²SCAN": 169.1, "PBEsol": 48.5, "LDA": 25.9, "HSE06": 131.6}], "agreement": {"margin": 2.0, "all methods": {"on_each_member's_sign": {"agree": 3, "disagree": 0}, "on_each_pair's_order": {"agree": 3, "disagree": 0}}, "r²SCAN against r²SCAN+rVV10": {"on_each_member's_sign": {"agree": 3, "disagree": 0}, "on_each_pair's_order": {"agree": 3, "disagree": 0}, "mean_difference": 45.8, "mean_absolute_difference_as_percent_of_the_mean_size": 41.8, "mean_absolute_difference_in_changes_between_members_as_percent_of_their_mean_size": 1.7}, "PBEsol against r²SCAN+rVV10": {"on_each_member's_sign": {"agree": 3, "disagree": 0}, "on_each_pair's_order": {"agree": 3, "disagree": 0}, "mean_difference": -72.9, "mean_absolute_difference_as_percent_of_the_mean_size": 66.5, "mean_absolute_difference_in_changes_between_members_as_percent_of_their_mean_size": 14.4}, "LDA against r²SCAN+rVV10": {"on_each_member's_sign": {"agree": 3, "disagree": 0}, "on_each_pair's_order": {"agree": 3, "disagree": 0}, "mean_difference": -95.6, "mean_absolute_difference_as_percent_of_the_mean_size": 87.1, "mean_absolute_difference_in_changes_between_members_as_percent_of_their_mean_size": 14.0}, "HSE06 against r²SCAN+rVV10": {"on_each_member's_sign": {"agree": 3, "disagree": 0}, "on_each_pair's_order": {"agree": 3, "disagree": 0}, "mean_difference": 8.77, "mean_absolute_difference_as_percent_of_the_mean_size": 8.0, "mean_absolute_difference_in_changes_between_members_as_percent_of_their_mean_size": 4.2}}}, {"quantity": "the wurtzite phase's gap, in eV", "methods_and_checks": ["DFT, from structures that the learned potential PET-MAD proposed. Each semilocal functional has its own relaxations, and any other method is a single point on those of r²SCAN+rVV10. The gap counts a defect's level. The nearest checks against measurements follow. The HSE06 gap, against AlScN, AlBN, AlYN and ZnMgO films: 12% off on 13 values (mark 10%); the changes are 39% off; 7 of 8 go the right way. This missed our marks."], "members": [{"member": "Ti", "r²SCAN+rVV10": 3.05, "r²SCAN": 3.06, "PBEsol": 2.72, "LDA": 2.69, "HSE06": 4.04}, {"member": "Hf", "r²SCAN+rVV10": 3.49, "r²SCAN": 3.53, "PBEsol": 3.04, "LDA": 2.98, "HSE06": 4.37}, {"member": "Si", "r²SCAN+rVV10": 3.53, "r²SCAN": 3.56, "PBEsol": 3.08, "LDA": 3.04, "HSE06": 4.42}], "agreement": {"margin": 0.03, "all methods": {"on_each_member's_sign": {"agree": 3, "disagree": 0}, "on_each_pair's_order": {"agree": 2, "disagree": 0, "too_close_to_tell": 1}}, "r²SCAN against r²SCAN+rVV10": {"on_each_member's_sign": {"agree": 3, "disagree": 0}, "on_each_pair's_order": {"agree": 2, "disagree": 0, "too_close_to_tell": 1}, "mean_difference": 0.0267, "mean_absolute_difference_as_percent_of_the_mean_size": 0.8, "mean_absolute_difference_in_changes_between_members_as_percent_of_their_mean_size": 6.2}, "PBEsol against r²SCAN+rVV10": {"on_each_member's_sign": {"agree": 3, "disagree": 0}, "on_each_pair's_order": {"agree": 3, "disagree": 0}, "mean_difference": -0.41, "mean_absolute_difference_as_percent_of_the_mean_size": 12.2, "mean_absolute_difference_in_changes_between_members_as_percent_of_their_mean_size": 25.0}, "LDA against r²SCAN+rVV10": {"on_each_member's_sign": {"agree": 3, "disagree": 0}, "on_each_pair's_order": {"agree": 3, "disagree": 0}, "mean_difference": -0.453, "mean_absolute_difference_as_percent_of_the_mean_size": 13.5, "mean_absolute_difference_in_changes_between_members_as_percent_of_their_mean_size": 31.3}, "HSE06 against r²SCAN+rVV10": {"on_each_member's_sign": {"agree": 3, "disagree": 0}, "on_each_pair's_order": {"agree": 3, "disagree": 0}, "mean_difference": 0.92, "mean_absolute_difference_as_percent_of_the_mean_size": 27.4, "mean_absolute_difference_in_changes_between_members_as_percent_of_their_mean_size": 22.9}}}, {"quantity": "the barrier to uniform reversal by the layered hexagonal structure, in meV per formula unit", "methods_and_checks": ["DFT, from structures that the learned potential PET-MAD proposed. Each semilocal functional has its own relaxations, and any other method is a single point on those of r²SCAN+rVV10. A barrier is its top over the starting state, so it leaves out the larger climb from any lower structure on the way. Barriers have no measured values. The nearest checks against measurements follow, for r²SCAN+rVV10. The steepest slope of a uniform reversal's energy against its polarisation, in stress-free cells, against alloy films' coercive fields: 4.0 times as large on 9 values (mark 50%). This missed our marks. In clamped AlScN it's 6 times. Films switch by nuclei and moving walls. That slope's relative changes, against those of coercive fields: the changes are 39% off; 12 of 14 go the right way. This met our marks."], "members": [{"member": "Ti", "r²SCAN+rVV10": 71.3, "r²SCAN": 80.4, "PBEsol": 44.5, "LDA": 37.6, "HSE06": 70.1}, {"member": "Hf", "r²SCAN+rVV10": 72.7, "r²SCAN": 82.1, "PBEsol": 44.8, "LDA": 37.7, "HSE06": 71.3}, {"member": "Si", "r²SCAN+rVV10": 87.0, "r²SCAN": 96.4, "PBEsol": 58.0, "LDA": 51.1, "HSE06": 85.8}], "agreement": {"margin": 2.0, "all methods": {"on_each_member's_sign": {"agree": 3, "disagree": 0}, "on_each_pair's_order": {"agree": 2, "disagree": 0, "too_close_to_tell": 1}}, "r²SCAN against r²SCAN+rVV10": {"on_each_member's_sign": {"agree": 3, "disagree": 0}, "on_each_pair's_order": {"agree": 2, "disagree": 0, "too_close_to_tell": 1}, "mean_difference": 9.3, "mean_absolute_difference_as_percent_of_the_mean_size": 12.1, "mean_absolute_difference_in_changes_between_members_as_percent_of_their_mean_size": 1.9}, "PBEsol against r²SCAN+rVV10": {"on_each_member's_sign": {"agree": 3, "disagree": 0}, "on_each_pair's_order": {"agree": 2, "disagree": 0, "too_close_to_tell": 1}, "mean_difference": -27.9, "mean_absolute_difference_as_percent_of_the_mean_size": 36.2, "mean_absolute_difference_in_changes_between_members_as_percent_of_their_mean_size": 14.0}, "LDA against r²SCAN+rVV10": {"on_each_member's_sign": {"agree": 3, "disagree": 0}, "on_each_pair's_order": {"agree": 2, "disagree": 0, "too_close_to_tell": 1}, "mean_difference": -34.9, "mean_absolute_difference_as_percent_of_the_mean_size": 45.3, "mean_absolute_difference_in_changes_between_members_as_percent_of_their_mean_size": 14.0}, "HSE06 against r²SCAN+rVV10": {"on_each_member's_sign": {"agree": 3, "disagree": 0}, "on_each_pair's_order": {"agree": 2, "disagree": 0, "too_close_to_tell": 1}, "mean_difference": -1.27, "mean_absolute_difference_as_percent_of_the_mean_size": 1.6, "mean_absolute_difference_in_changes_between_members_as_percent_of_their_mean_size": 1.3}}}, {"quantity": "the barrier on the lowest free path found, in meV per formula unit", "methods_and_checks": ["DFT, from structures that the learned potential PET-MAD proposed. Each semilocal functional has its own relaxations, and any other method is a single point on those of r²SCAN+rVV10. A barrier is its top over the starting state, so it leaves out the larger climb from any lower structure on the way. On a free path the rows of atoms needn't reverse in step, so its barrier depends on the cell's size. The main method is r²SCAN+rVV10. The other methods have only the saddle that is highest in the main one. Barriers have no measured values. The nearest checks against measurements follow, for r²SCAN+rVV10. The steepest slope of a uniform reversal's energy against its polarisation, in stress-free cells, against alloy films' coercive fields: 4.0 times as large on 9 values (mark 50%). This missed our marks. In clamped AlScN it's 6 times. Films switch by nuclei and moving walls. That slope's relative changes, against those of coercive fields: the changes are 39% off; 12 of 14 go the right way. This met our marks."], "members": [{"member": "Ti", "note": "Its own record lists a doubt. In PBEsol and LDA no saddle was found near the free path's top, so it has no value there.", "r²SCAN+rVV10": 63.4, "r²SCAN": 74.0, "HSE06": 62.2}, {"member": "Hf", "note": "Its rows are in step at its top. Its own record lists a doubt. In LDA no saddle was found near the free path's top, so it has no value there.", "r²SCAN+rVV10": 67.2, "r²SCAN": 77.5, "PBEsol": 37.1, "HSE06": 65.7}, {"member": "Si", "r²SCAN+rVV10": 61.6, "r²SCAN": 59.7, "PBEsol": 59.2, "HSE06": 59.9}]}, {"quantity": "the polarisation that reverses by the layered hexagonal structure, in μC/cm²", "methods_and_checks": ["DFT, from structures that the learned potential PET-MAD proposed. Each semilocal functional has its own relaxations, and any other method is a single point on those of r²SCAN+rVV10. The nearest checks against measurements follow, for r²SCAN+rVV10. The polarisation, against the remanent one of AlScN, AlBN, AlYN, AlGdN, GaScN and ZnMgO films: 7% off on 15 values (mark 10%); the changes are 37% off; 6 of 6 go the right way. This met our marks."], "members": [{"member": "Ti", "r²SCAN+rVV10": 108.8, "r²SCAN": 109.9, "PBEsol": 106.5, "LDA": 106.1}, {"member": "Hf", "r²SCAN+rVV10": 107.6, "r²SCAN": 108.7, "PBEsol": 105.3, "LDA": 104.8}, {"member": "Si", "r²SCAN+rVV10": 111.4, "r²SCAN": 112.2, "PBEsol": 109.5, "LDA": 109.8}], "agreement": {"margin": 0.3, "all methods": {"on_each_member's_sign": {"agree": 3, "disagree": 0}, "on_each_pair's_order": {"agree": 3, "disagree": 0}}, "r²SCAN against r²SCAN+rVV10": {"on_each_member's_sign": {"agree": 3, "disagree": 0}, "on_each_pair's_order": {"agree": 3, "disagree": 0}, "mean_difference": 1.0, "mean_absolute_difference_as_percent_of_the_mean_size": 0.9, "mean_absolute_difference_in_changes_between_members_as_percent_of_their_mean_size": 7.9}, "PBEsol against r²SCAN+rVV10": {"on_each_member's_sign": {"agree": 3, "disagree": 0}, "on_each_pair's_order": {"agree": 3, "disagree": 0}, "mean_difference": -2.17, "mean_absolute_difference_as_percent_of_the_mean_size": 2.0, "mean_absolute_difference_in_changes_between_members_as_percent_of_their_mean_size": 10.5}, "LDA against r²SCAN+rVV10": {"on_each_member's_sign": {"agree": 3, "disagree": 0}, "on_each_pair's_order": {"agree": 3, "disagree": 0}, "mean_difference": -2.37, "mean_absolute_difference_as_percent_of_the_mean_size": 2.2, "mean_absolute_difference_in_changes_between_members_as_percent_of_their_mean_size": 31.6}}}]}